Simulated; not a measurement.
{"formula": "InAsSe", "space_group": "Pnma", "property": "lattice thermal conductivity", "of": {"temperature_K": 600}, "method": {"name": "the phonons' Boltzmann equation with three-phonon, four-phonon and isotope scattering, and wave-like tunnelling between branches, on forces from r²SCAN+rVV10", "program": "The DFT code, phono3py 4.13 and FourPhonon 1.3, with our own scripts for the force constants", "known_error": "In our test of r²SCAN+rVV10 near 300 K on 14 crystals of layers or chains, and none of molecules, it was typically a factor of 1.4 from the measured value, and mostly too high."}, "notes": ["The crystal is taken as perfectly ordered, and any mixing of its elements on one kind of site, as in a solid solution, would usually lower the conductivity, and greatly if their masses differ widely.", "The conductivity is a mean over directions, for the perfect lattice as it is at 0 K, whether or not that survives to this temperature.", "The force constants were fitted to the forces in 118 randomly displaced supercells, with Born charges found by perturbation theory with r²SCAN.", "Across weak bonds the value is the least sure: in three layered crystals, other random supercells moved it by 11 to 24%, and the ratio of the best direction to the worst by up to 37%.", "The strongest bonds set the cubic forces' share, which says little of a loosely held atom.", "The carriers' medians are weighted by the heat that each mode carries, and that of the free path needn't be the product of the other two. These medians follow whichever modes still carry the heat, so more scattering can raise them.", "The carriers' speed along a direction is only its part that way, and the figures that name no direction are of the mean.", "Branches are counted from the lowest at each wavevector.", "The phonons' mesh has 765 wavevectors, and a listed mode's share of the heat is that of all its equivalent wavevectors together. The modes nearest Γ also stand for the longer waves that the mesh misses, so their shares, and those of the lowest frequencies, depend on the mesh. The four-phonon rates are sampled at random, so the lifetime and share of a mode that is scattered mostly that way can be far off.", "Tunnelling between branches is in the conductivity, and is left out of the shares of the heat and of the medians.", "The grains' walls are taken to scatter every phonon. The values by axis within one grain have the bulk crystal's tunnelling.", "Wavevectors q are in the reciprocal axes of the conventional cell."], "caution": "Some of these results are doubtful; see the notes after them.", "values": {"conductivity_W_per_m_K": 2.4, "conductivity_by_axis_W_per_m_K": {"a": 2.0, "b": 4.9, "c": 0.46}, "isotopically_pure_conductivity_W_per_m_K": 2.4, "conductivity_in_100_nm_grains_W_per_m_K": 1.8, "conductivity_by_axis_within_one_100_nm_grain_W_per_m_K": {"a": 1.3, "b": 3.6, "c": 0.35}, "frequency_below_which_heat_is_carried_in_100_nm_grains_cm-1": {"50%": 45, "90%": 95}, "percent_of_heat_by_the_lowest_three_branches_in_100_nm_grains": 37, "lattice_thermal_diffusivity_mm2_per_s": 1.6, "isochoric_heat_capacity_MJ_per_m3_K": 1.53, "heat_carriers": {"median_free_path_nm": 22, "median_speed_km_per_s": 1.7, "median_lifetime_ps": 13, "percent_of_heat_capacity_that_carries_half_the_heat": 1.7}, "heat_carriers_along_the_best_direction": {"median_speed_km_per_s": 1.6, "median_lifetime_ps": 9.3, "percent_of_heat_capacity_that_carries_half_the_heat": 1.8}, "heat_carriers_along_the_worst_direction": {"median_speed_km_per_s": 1.1, "median_lifetime_ps": 17, "percent_of_heat_capacity_that_carries_half_the_heat": 0.23}, "frequency_below_which_heat_is_carried_cm-1": {"50%": 33, "90%": 88}, "percent_of_heat_by_frequency_cm-1": {"0 to 20": 30, "20 to 40": 27, "40 to 60": 13, "60 to 80": 17, "80 to 100": 8, "100 to 120": 1, "over 120": 5}, "percent_of_heat_by_branch": {"1": 16, "2": 17, "3": 13, "4": 16, "5": 6, "6": 3, "7 to 36": 29}, "modes_that_carry_the_most_heat": [{"branch": 4, "at": "q = (0, 1/17, 0)", "equivalent_wavevectors": 2, "frequency_cm-1": 19, "speed_km_per_s": 3.7, "lifetime_ps": 120, "percent_of_heat": 4.3}, {"branch": 4, "at": "q = (1/9, 1/17, 0)", "equivalent_wavevectors": 4, "frequency_cm-1": 24, "speed_km_per_s": 3.3, "lifetime_ps": 53, "percent_of_heat": 2.6}, {"branch": 2, "at": "q = (1/9, 0, 0)", "equivalent_wavevectors": 2, "frequency_cm-1": 10, "speed_km_per_s": 1.9, "lifetime_ps": 280, "percent_of_heat": 2.5}, {"branch": 1, "at": "q = (0, 1/17, 0)", "equivalent_wavevectors": 2, "frequency_cm-1": 10, "speed_km_per_s": 2.0, "lifetime_ps": 250, "percent_of_heat": 2.5}, {"branch": 1, "at": "q = (0, 1/17, 1/5)", "equivalent_wavevectors": 4, "frequency_cm-1": 11, "speed_km_per_s": 1.9, "lifetime_ps": 110, "percent_of_heat": 1.9}, {"branch": 3, "at": "q = (1/9, 0, 1/5)", "equivalent_wavevectors": 4, "frequency_cm-1": 15, "speed_km_per_s": 2.4, "lifetime_ps": 55, "percent_of_heat": 1.6}, {"branch": 3, "at": "q = (1/9, 0, 0)", "equivalent_wavevectors": 2, "frequency_cm-1": 15, "speed_km_per_s": 2.9, "lifetime_ps": 72, "percent_of_heat": 1.5}, {"branch": 4, "at": "q = (1/9, 1/17, 1/5)", "equivalent_wavevectors": 8, "frequency_cm-1": 27, "speed_km_per_s": 3.1, "lifetime_ps": 17, "percent_of_heat": 1.4}], "heat_capacity_weighted_anharmonic_linewidth_percent_of_frequency": 3.3, "that_linewidth_without_four_phonon_scattering_percent": 2.2, "cubic_forces_at_classical_thermal_displacements_percent_of_harmonic": 25, "four_phonon_percent_of_heat_carrying_phonons_scattering": 18, "tunnelling_percent_of_conductivity": 4}, "structure": {"cell": {"a": 7.496, "b": 3.895, "c": 11.003}, "sites": [["In", "4c", 0.1605, 0.25, 0.0845], ["As", "4c", 0.0074, 0.25, 0.4242], ["Se", "4c", 0.0491, 0.25, 0.8461]], "relaxed_in": "r²SCAN+rVV10", "starting_structure": "a calculated one from the Alexandria database"}, "ground_state": {"method": "r²SCAN+rVV10", "program": "dft", "energy_above_hull_meV_per_atom": 41, "magnetic_order": "none"}, "notes_on_the_results": {"notes": ["The conductivity would be 25% higher without four-phonon scattering, and 6% lower in the relaxation-time approximation.", "Our own correction for the longest sound waves, which phono3py's mesh samples poorly, gives 9% of the conductivity.", "Tunnelling isn't calculated again for the mean values without four-phonon scattering, with one isotope of each element and in grains, but is held at 0.10 W/(m K).", "By the fitted force constants, the lowest optical mode at Γ is 10 cm⁻¹, moving the atoms mostly along a, with 43% of its kinetic energy on In, 29% on Se and 28% on As; and the lowest mode of the waves that double the cell, at q = (0, 0, 1/2), is 8 cm⁻¹, moving the atoms mostly along a, with 43% of its kinetic energy on In, 29% on Se and 28% on As. Under 40 cm⁻¹ the fit can be off by tens of cm⁻¹, and can hide a weak instability.", "In its harmonic spectrum, by frozen waves, a mode at Γ or on the zone's boundary is too soft, beside the calculation's noise, to be sure of its frequency or that it's real.", "The remaining notes are on the crystal's structure and ground state.", "At its size, the gap in r²SCAN+rVV10 is typically 20 to 40% too narrow, by our tests, and can be under half the real one."]}, "run_times": {"this_property": ["Drawing of randomly displaced supercells: 2 s on 4 vCPUs (AMD EPYC).", "r²SCAN+rVV10 single point, 79 runs: from 22 s (36 atoms, 2×2×2 k-mesh) to 3.2 min (60 atoms, 18 k-points) on 4 vCPUs, summing to 85 min.", "r²SCAN+rVV10 single point, 39 runs: from 10 s (36 atoms, 2×2×2 k-mesh) to 58 s (60 atoms, 10 k-points) on 16 vCPUs, summing to 16 min.", "r²SCAN+rVV10 single point, 4 runs (60 atoms, 2×2×2 k-mesh): 3 to 4 s each on one H100 GPU, summing to 13 s.", "r²SCAN DFPT permittivity and Born charges with their ground state (12 atoms, 72 k-points, 200-point k-mesh for the density and further k-points of its own for the field's response): 3.8 min on 16 vCPUs (AMD EPYC).", "phono3py and FourPhonon, phonon Boltzmann transport with three-phonon scattering and randomly sampled four-phonon processes, after a fit of force constants to given forces (12 atoms, 765 three-phonon q-points): 4.0 min on 16 vCPUs (Intel Xeon).", "Together these used 12 vCPU-hours and 13 s of an H100."]}}